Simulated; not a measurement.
{"formula": "KC2N2I", "space_group": "C2/m", "property": "spin–orbit splittings at the band edges", "method": {"name": "r²SCAN with spin–orbit coupling", "program": "dft", "known_error": "In our tests on 11 semiconductors with no atom heavier than tellurium, r²SCAN's split-off energies were typically 5% under the measured ones (in Carrier and Wei, arXiv:cond-mat/0403409), while its gaps are usually too narrow, and its spin splittings have had only one test against measurement (Sakano et al., arXiv:1205.3005)."}, "notes": ["The bands, and so the gap, were made self-consistent with spin–orbit coupling, with no atom moved.", "The crystal has an inversion, which with time reversal keeps every level twofold, so no band's spins are split.", "Coordinates of k are in the reciprocal axes of the conventional cell.", "The remaining notes are on the crystal's structure and ground state.", "The gap in r²SCAN+rVV10 is typically 20 to 30% too narrow, by our tests.", "With spin–orbit coupling a gap in r²SCAN+rVV10 is usually too narrow, so it needn't be nearer the real one than the gap without."], "structure": {"cell": {"a": 7.169, "b": 4.449, "c": 8.947, "beta": 95.71}, "sites": [["K", "2a", 0, 0, 0], ["C", "4i", 0.3805, 0, 0.7259], ["N", "4i", 0.3213, 0, 0.8424], ["I", "2d", 0, 0.5, 0.5]], "relaxed_in": "r²SCAN+rVV10", "starting_structure": "a calculated one from the Materials Project"}, "values": {"r²SCAN_gap_without_the_coupling_eV": 4.63, "r²SCAN_gap_with_the_coupling_eV": 4.38, "valence_top_at": "Γ", "conduction_bottom_at": "zone-boundary point k = (0.5, 0.5, −0.5)", "valence_spin_splitting_meV": 0, "valence_spin_splitting_coefficient_α_eV_Å": 0, "conduction_spin_splitting_meV": 0, "conduction_spin_splitting_coefficient_α_eV_Å": 0}, "ground_state": {"method": "r²SCAN+rVV10", "program": "dft", "energy_above_hull_meV_per_atom": 639, "magnetic_order": "none"}, "notes_on_the_results": {"notes": ["Without the coupling, neither edge is a threefold level that lies clear of the other bands, so no split-off energy is given."]}, "run_times": {"this_property": ["r²SCAN single point, 2 runs (6 atoms): 5 s (72 k-points) and 10 s (300 k-points) on 4 vCPUs (Intel Xeon).", "r²SCAN single point with band energies, 3 runs (6 atoms, 72 k-points): from 8 s (bands at 27 k-points) to 13 s (bands at 131 k-points) on 4 vCPUs (Intel Xeon), summing to 29 s.", "r²SCAN+SOC single point with band energies (6 atoms, 72 k-points, with a search for the band edges over many further k-points): 7 s on 16 vCPUs (Intel Xeon).", "Together these used 4.8 vCPU-minutes."]}}